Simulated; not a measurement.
{"formula": "MnNbO3F", "space_group": "P2_1/m", "property": "dielectric response", "method": {"name": "r²SCAN+U (U = 1.7 eV on Mn) finite displacements for the vibrations and the Born charges, by forces and Berry phases, and HSE06 perturbation theory for the electronic permittivity, at 0 K, in its magnetic order and averaged over that order's domains", "program": "dft", "known_error": "In our tests of this method on magnetic insulators in which HSE06 gave a value, most of them with a U, the electronic permittivity was typically 5% from the measured one (12 crystals, whose mean errors reached 10%), and the static one typically 7% (15, many measured at room temperature, whose mean errors reached 21%)."}, "notes": ["Perturbation theory here doesn't take r²SCAN with spin, so the electronic permittivity is HSE06's, on the same structure.", "The indices and the reflectance, at normal incidence, hold well below the gap and above the vibrations, and the polarisability is by Clausius and Mossotti's relation. A single permittivity is a mean over directions, and the single index and the reflectance follow from the mean electronic permittivity. The principal indices are listed lowest first, and the birefringence is their spread.", "Tensors have x along a and y in the plane of a and b, and a Born tensor is that of the atom at its site's listed position, with a row for each direction of the field. An element's sites are numbered in the structure's order.", "The listed frequencies are harmonic, at Γ and transverse, with each degenerate set given once. Stability away from Γ wasn't calculated.", "The remaining notes are on the crystal's structure and ground state.", "In our tests on oxides of divalent Mn or Ni, the gap in r²SCAN with a U was mostly too narrow, by up to 1.8 eV.", "r²SCAN+U can choose the wrong magnetic order, or give one to a crystal that really has none."], "structure": {"cell": {"a": 6.529, "b": 3.695, "c": 6.894, "beta": 111.55}, "sites": [["Mn", "2e", 0.1476, 0.25, 0.2027], ["Nb", "2e", 0.3303, 0.25, 0.783], ["O", "2e", 0.0947, 0.25, 0.8808], ["O", "2e", 0.1954, 0.25, 0.5087], ["O", "2e", 0.5757, 0.25, 0.14], ["F", "2e", 0.6493, 0.25, 0.7556]], "relaxed_in": "r²SCAN+U (U = 1.7 eV on Mn)", "starting_structure": "a calculated one from the Open Quantum Materials Database"}, "values": {"static_permittivity": 17.5, "electronic_permittivity": 3.76, "ionic_permittivity": 13.7, "refractive_index": 1.94, "principal_refractive_indices": [1.858, 1.963, 1.997], "birefringence": 0.138, "reflectance_below_the_gap": 0.102, "electronic_polarisability_Å3_per_formula_unit": 8.85, "static_permittivity_tensor": [[20.4, 0, -1.77], [0, 22.8, 0], [-1.77, 0, 9.3]], "electronic_permittivity_tensor": [[3.53, 0, -0.19], [0, 3.85, 0], [-0.19, 0, 3.91]], "born_charges_e": [{"site": "Mn", "mean": 2.68, "tensor": [[2.56, 0, -0.24], [0, 2.53, 0], [-0.35, 0, 2.95]]}, {"site": "Nb", "mean": 5.58, "tensor": [[4.96, 0, -0.28], [0, 6.58, 0], [-0.29, 0, 5.21]]}, {"site": "O1", "mean": -2.23, "tensor": [[-3.21, 0, 0.82], [0, -1.62, 0], [0.85, 0, -1.85]]}, {"site": "O2", "mean": -1.85, "tensor": [[-0.84, 0, 0.18], [0, -0.9, 0], [-0.06, 0, -3.83]]}, {"site": "O3", "mean": -2.71, "tensor": [[-1.29, 0, -0.52], [0, -5.16, 0], [-0.43, 0, -1.68]]}, {"site": "F", "mean": -1.47, "tensor": [[-2.18, 0, 0.03], [0, -1.43, 0], [0.27, 0, -0.79]]}], "infrared_active_frequencies_cm-1": [88, 121, 169, 207, 212, 216, 268, 275, 328, 390, 415, 440, 576, 654, 899], "permittivity_that_each_adds": [2.13, 4.38, 0.41, 0.07, 0.17, 2.56, 0.44, 0.55, 0.01, 0.41, 0.48, 0.36, 1.13, 0.42, 0.23], "other_optical_frequencies_cm-1": [94, 94, 130, 145, 147, 170, 210, 238, 262, 281, 307, 337, 371, 387, 484, 676, 711, 918], "highest_polar_longitudinal_frequency_cm-1": 997}, "ground_state": {"method": "r²SCAN+U", "program": "dft", "energy_above_hull_meV_per_atom": 35, "magnetic_order": "antiferromagnetic"}, "notes_on_the_results": {"notes": ["Of the 13.7 that the ions add to the mean permittivity, 4.38 comes from the vibration at 121 cm⁻¹ (kinetic energy 62% Mn and 21% O), 2.56 from that at 216 cm⁻¹ (73% O and 19% Nb) and 2.13 from that at 88 cm⁻¹ (70% Mn, 19% Nb and 10% O). The polar vibrations' mean frequency, weighted by what each adds and taken over inverse squares, is 143 cm⁻¹.", "The lowest optical vibration's kinetic energy is 70% Mn, 19% Nb and 10% O, and the highest one's 88% O and 12% Nb.", "The structure's symmetry forbids piezoelectricity.", "For comparison, the crystal was relaxed again and calculated wholly in PBEsol, with a U of 3.9 eV on Mn. Its volume there is 0.1% smaller. Its gap on the k-mesh is then 2.78 eV. That gives a mean electronic permittivity of 4.27 and a static one of 19.2, with the lowest vibration at 83 cm⁻¹. That relaxation, and any run in PBEsol with phonons or Berry phases, count in this record's times, but not in its values.", "The remaining notes are on the crystal's structure and ground state.", "The crystal's relaxation began in space group P-1 with 12 atoms in the primitive cell, and ended within 0.03 Å of the higher symmetry of space group P2_1/m."]}, "run_times": {"this_property": ["r²SCAN+U finite-difference Γ-point phonons with their ground state (24 atoms, 48 k-points, spin-polarised): 14 min on 16 vCPUs (Intel Xeon).", "r²SCAN+U single point with Berry-phase polarisation, 37 runs (24 atoms, 96 k-points, spin-polarised): 15 s to 2.6 min each on 16 vCPUs, summing to 33 min.", "HSE06 single point (24 atoms, 16 k-points, spin-polarised): 61 s on 16 vCPUs (Intel Xeon).", "HSE06 DFPT permittivity and Born charges with their ground state (24 atoms, 16 k-points, further k-points of its own for the field's response, spin-polarised): 3.3 min on 32 vCPUs (AMD EPYC).", "PBEsol+U single point (24 atoms, 32 k-points, spin-polarised): 21 s on 4 vCPUs (Intel Xeon).", "PBEsol+U relaxation, 2 runs (24 atoms, spin-polarised): 16 s (32 k-points, 8 steps) and 35 s (128 k-points, 2 steps) on 16 vCPUs (Intel Xeon).", "PBEsol+U single point with band energies, 3 runs (24 atoms, 128 k-points, spin-polarised): from 33 s (bands at 15 k-points) to 2.1 min (bands at 111 k-points) on 16 vCPUs (Intel Xeon), summing to 3.5 min.", "PBEsol+U DFPT Γ-point phonons, permittivity and Born charges with their ground state (24 atoms, 48 k-points, further k-points of its own for the field's response, spin-polarised): 6.0 min on 16 vCPUs (Intel Xeon).", "Together these used 17 vCPU-hours."]}}